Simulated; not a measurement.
{"formula": "HfCo2P2", "space_group": "I4/mmm", "property": "optical response and colour of a metal", "method": {"name": "r²SCAN", "program": "dft", "known_error": "In our tests on 21 metals, its reflectance near 633 nm missed the measured one by 4 percentage points in the median, but by 19 to 28 in copper, TiN and AuAl₂, and in an earlier test by 38 in VN."}, "notes": ["The spectrum is that of independent particles, without local fields or spin–orbit coupling. The free electrons' damping isn't calculated, but taken as 0.1 eV. The transitions between bands are smeared by 0.1 eV, and their lifetimes, which would smooth peaks and dips, are left out.", "A reflectance is a flat surface's at normal incidence, and the colour is that of its mirror reflection in daylight. They and ε are means over polarisations. The film is free-standing and has that mean ε, and the sunlight is AM1.5G. The sphere is far smaller than the wavelength, and a value for a range is a mean over photon energy.", "These are the figures of the magnetic order that is given, and can change much with that order. The plasma energy and colour can be far off if the moments are false.", "The lowest plasmon is taken as the first energy at which ε₁ rises through zero with an ε₂ under 2, or under 5 if that zero is sharp. The strongest peak of energy loss can lie far higher. Over 8 eV ε₁ often grazes zero, so the plasmon can be many eV wide, and another zero could have counted. Its energy hasn't been tested against measurement.", "The remaining notes are on the crystal's structure and ground state.", "r²SCAN puts the magnetic metals Cr, Fe and Co too low in energy beside many of their compounds, so one that has been made can seem unstable, most of all where that element is among its competing phases.", "r²SCAN can give a metal moments that are too large, or that the real one lacks, and can choose the wrong order."], "values": {"unscreened_plasma_energy_of_free_electrons_eV": 2.88, "least_unscreened_plasma_energy_over_polarisations_eV": 2.57, "polarisation_of_plasmon_and_onset": "along c", "lowest_plasmon_eV": 21.62, "interband_onset_eV": null, "reflectance_percent": {"450 nm": 47, "550 nm": 47, "633 nm": 53, "650 nm": 54}, "permittivity_at_633_nm": {"ε1": 1.3, "ε2": 21}, "interband_ε2": {"0.5 eV": 66, "0.75 eV": 48, "1 eV": 32, "1.25 eV": 31, "1.5 eV": 29, "2 eV": 20, "3 eV": 13, "5 eV": 9.4}, "colour_CIELAB": {"L*": 75, "a*": 1, "b*": 2, "C*": 2}, "sunlight_absorbed_by_an_opaque_piece_percent": 45, "daylight_through_a_10_nm_film_percent": 25, "width_of_hyperbolic_range_eV": 0.0, "absorption_of_a_small_sphere_in_water_um2_per_um3": {"400 to 700 nm": 14, "700 to 1350 nm": 4.5}, "mean_interband_ε2_from_800_to_2500_nm": 39}, "structure": {"cell": {"a": 3.679, "c": 9.204}, "sites": [["Hf", "2a", 0, 0, 0], ["Co", "4d", 0, 0.5, 0.25], ["P", "4e", 0, 0, 0.379]], "relaxed_in": "r²SCAN", "starting_structure": "a calculated one from the Alexandria database"}, "ground_state": {"method": "r²SCAN", "program": "dft", "energy_above_hull_meV_per_atom": 61, "magnetic_order": "antiferromagnetic"}, "notes_on_the_results": {"notes": ["The free electrons' plasma energy is 2.88 eV (2.6 across c and 3.4 along c). The plasmon is given for light polarised along c, where the crystal conducts best. That polarisation's ε₁ first rises through zero at 0.30 eV, but with an ε₂ of 82 that is too damped to count as a plasmon. The lowest zero that is sharp, or has little loss, is the plasmon at 21.62 eV.", "Up to 8 eV, the mean ε₂ of the transitions between bands has local peaks of 66 at 0.5 eV and 13 at 7.0 eV. For light polarised along c, the ε₂ of the transitions between bands is already over 1 at 0.3 eV, the lowest energy that is looked at, so no onset is given. A clear window, in which it stays under 1 just above the plasmon, is looked for only where the plasmon lies under 5 eV.", "At 633 nm, depending on the polarisation, it reflects 55% across c and 49% along c, a contrast of 6 points.", "The absorption of a small sphere of it in water has no strong, clear peak between 0.5 and 5 eV, but rises to 39 μm² per μm³ by 5 eV. The sphere's plasmon needs ε₁ near −3.5 and a small ε₂.", "From 0.55 eV to 1.75 eV, ε₁ is negative for one polarisation and positive for another, and that is the widest of several such stretches. But to count as hyperbolic it has to be larger in size than ε₂ in both, and no such range is 0.05 eV wide. Within that stretch it comes nearest at 1.00 eV, where ε is 14 + 29i across c and −14 + 40i along c."]}, "run_times": {"this_property": ["r²SCAN single point with independent-particle optics (10 atoms, 784 k-points, 196-point k-mesh for the optics, 142 bands, k·p interpolation between the k-points, spin-polarised): 33 s on 16 vCPUs (AMD EPYC)."]}}